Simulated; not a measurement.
{"title": "On β-ZrF₄(100), SOCl₂ hands one Cl to one Zr atom, and leaves with one of the surface's halogen atoms", "sort": "barrier of a ligand exchange", "process": "A model of a step in thermal atomic layer etching. Materials and reagents are varied systematically, so this pair needn't be a known or workable etch.", "equation": "F* + SOCl₂ → Cl* + SOFCl", "notation": "A star marks what is bound to the surface. Each gas is the one written molecule, though some would condense or form dimers, as those of Al and Ga do strongly.", "surface": "β-ZrF₄(100). The reacting atom is one of the top Zr atoms, chosen for its low coordination. It starts with 6 F as neighbours, of which 1 F is terminal. Only paths that hand the ligand to that atom were searched.", "series": [{"series": "On fluorides and fluorinated surfaces, SOCl₂ hands one Cl to a metal atom, and leaves with one of the surface's halogen atoms", "what_changes": "the surface", "here": "β-ZrF₄(100)"}, {"series": "On surfaces of ZrF₄, SOCl₂ hands one Cl to a metal atom, and leaves with one of the surface's halogen atoms", "what_changes": "the face or the site", "here": "β-ZrF₄(100)"}, {"series": "On β-ZrF₄(100), a reagent hands one Cl to one Zr atom, and leaves with one of the surface's halogen atoms", "what_changes": "the reagent", "here": "SOCl₂"}], "method": {"slab": "The slab was cut from the crystal, at r²SCAN+rVV10's lattice, as a stoichiometric and nonpolar one whose ending the learned potential PET-MAD chose. Both its sides were relaxed in r²SCAN+rVV10 before its lowest atoms were held. For this record DFT relaxed all but the 54 held atoms of the slab's 160 (Zr₃₂F₁₂₈), in a periodic cell of 12.59 by 12.59 Å at 75° (1.54 nm²) that is 30 Å high.", "dft": "Plane-wave PAW DFT, with a cutoff of 570 eV (around which the plane waves fade out), the Γ point alone, Gaussian smearing of 0.02 eV and a dipole correction. Each gas is one molecule in a box, at the same cutoff. Structures were converged on r²SCAN+rVV10's own forces, to 0.03 eV/Å unless a doubt says otherwise, by our optimiser, in which a learned potential only chooses the next point. Each energy is then a single point with a search for lower electronic states, magnetic ones included. The values in HSE06-D3(BJ), rev-vdW-DF2, RPBE and ωB97M-V are such single points on r²SCAN+rVV10's structures, and not those methods' own minima or saddles. RPBE has no dispersion term, so can put a state that dispersion binds, as it does a large adsorbed molecule, far too high.", "search": "Paths were searched with the potential PET-MAD (PET-MAD-S 1.6, learned from r²SCAN without spin), with D3(BJ) added. From 30 choices of reacting atoms it relaxed 336 poses with the bonds half made, tried to climb from 59 of them to saddles, and drove the bonds from 30 other starts, and found 42 paths, repeats included. The choices were of these sorts: S goes to a terminal F of the same Zr atom; S goes to a terminal F that isn't bonded to that Zr atom; S goes to a bridging F of the same Zr atom; S goes to a bridging F that isn't bonded to that Zr atom. 8 of the lowest paths were then tried in the DFT run that was kept. The record gives one that runs downhill from the gas if there is one, and otherwise the lowest, preferring those without side reactions. Each saddle has a negative curvature in DFT, and was followed down on both sides. A lower path, or another reaction altogether, may exist. Any barrier between the gas and the path's start wasn't searched for in DFT. Where a path's products lie above its saddle, it was ranked mostly by their energy in the potential. The potential also searched for deeper bound states, from about 30 starts in which the ligand had already passed. By the potential, none was deep enough for its rise to the products to exceed the path's largest.", "zero_point_terms": "They are harmonic, from the vibrations of 11 atoms at and around the reacting bonds, with all the others held.", "warnings": "The optimiser's points go through the program's interface for dynamics, which can warn of a trajectory's energy whenever the search jumps to an unrelated structure. A real change of electronic state at a given structure shows against its single point, and is then listed as a doubt."}, "known_errors": ["This sort missed our check against the temperatures at which chlorosilanes begin to exchange Cl for F on fluoride powders, which tests only an order. Over 14 cases, the path's highest point over the free reagent in r²SCAN+rVV10 put 16 of 22 like pairs (73%) in the measured order, where the mark was 75% and chance gives 50%. No other reagent or sort of surface was tested. Si(CH₃)₄, which doesn't react, lay above SiCl₄ on 5 of the 5 fluorides that have both values, where the mark was 5 of 6. No single step's measured barrier was found.", "A search with twice the effort and another seed led DFT to a highest saddle or a product over 0.1 eV lower in 8 of 28 repeated cases (by up to 1.19 eV), and to another sort of outcome in 3. On bare oxides alone, it found a lower one in 4 of 7. A finer k-mesh changed 14 cases' energies by 0.003 eV on average (0.4% of their mean size), and by at most 0.01.", "Molecules and crystals passed our check of the changes between like cases, against measured or tabulated enthalpies, which include the vibrations that these energies lack. r²SCAN+rVV10's mean errors, with their shares of the enthalpies' mean size, were 0.17 eV (5%) for 19 sublimations of halides, 0.10 eV (9%) for 13 gaseous dimers and adducts, 0.31 eV (33%) for 9 gas reactions that each exchange two to four F for Cl (half of it from InF₃ alone) and 0.33 eV (35%) for 4 reactions that form gaseous acetylacetonates. In the first two groups its values mostly lie above the enthalpies. On r²SCAN+rVV10's structures the four shares were 4, 8, 50 and 52% in HSE06-D3(BJ); 11, 10, 39 and 46% in rev-vdW-DF2; 43, 42, 41 and 53% in RPBE; 4, 5, 35 and 24% in ωB97M-V.", "Energies are electronic ones, extrapolated to no smearing, with no zero-point, thermal or entropy terms and no spin–orbit coupling. They hold for this slab and coverage, and the slab's size wasn't varied for this case."], "doubts": ["Some of these results are doubtful; see the notes after them."], "reacting_bonds": {"site_and_mechanism": "S goes to a terminal F of the same Zr atom", "bonds_to_form": ["Cl163–Zr25", "S161–F143"], "bonds_to_break": ["S161–Cl163"], "bonds_free_to_break_or_stay": ["F143–Zr25"]}, "outcome": "One saddle was found on the path. The step's largest rise is from the adsorbed complex to the products apart.", "values": [{"quantity": "barrier", "definition": "The energy of the saddle less that of the adsorbed complex. The path itself starts 0.53 eV above the latter, and no barrier between those two was calculated.", "eV": {"r²SCAN+rVV10": 1.21, "HSE06-D3(BJ)": 1.35, "rev-vdW-DF2": 1.0, "RPBE": 0.78, "ωB97M-V": 1.4}, "agreement": "The slab's 4 methods with dispersion span 0.40 eV, or 33% of r²SCAN+rVV10's value.", "zero_point_term_to_add_eV": {"r²SCAN+rVV10": -0.03}}, {"quantity": "saddle's energy from the gas", "definition": "The energy of the saddle less that of the reactants apart. It's negative where the saddle lies below the gas's level.", "eV": {"r²SCAN+rVV10": 0.12, "HSE06-D3(BJ)": 0.32, "rev-vdW-DF2": 0.23, "RPBE": 1.11, "ωB97M-V": 0.2}, "agreement": "The slab's 4 methods with dispersion agree on the sign, and span 0.20 eV, or 167% of r²SCAN+rVV10's value. RPBE, without dispersion, has the same sign as r²SCAN+rVV10.", "zero_point_term_to_add_eV": {"r²SCAN+rVV10": 0.02}}, {"quantity": "reverse barrier", "definition": "The energy of the saddle less that of the path's end.", "eV": {"r²SCAN+rVV10": 0.37, "HSE06-D3(BJ)": 0.45, "rev-vdW-DF2": 0.22, "RPBE": 0.1, "ωB97M-V": 0.48}, "agreement": "The slab's 4 methods with dispersion span 0.26 eV, or 70% of r²SCAN+rVV10's value.", "zero_point_term_to_add_eV": {"r²SCAN+rVV10": -0.02}}, {"quantity": "largest rise", "definition": "Each method's own largest rise from one state to a later one, between the reactants and the products, among the states that it calculated. In r²SCAN+rVV10 it's from the adsorbed complex to the products apart.", "eV": {"r²SCAN+rVV10": 1.29, "HSE06-D3(BJ)": 1.35, "rev-vdW-DF2": 1.06, "RPBE": 1.11, "ωB97M-V": 1.4}, "agreement": "The slab's 4 methods with dispersion span 0.34 eV, or 26% of r²SCAN+rVV10's value.", "zero_point_term_to_add_eV": {"r²SCAN+rVV10": -0.04}}, {"quantity": "adsorption energy", "definition": "The energy of the adsorbed complex less that of the reactants apart. It's negative where the gas binds, before it reacts. Only places near the reacting sites were searched.", "eV": {"r²SCAN+rVV10": -1.08, "HSE06-D3(BJ)": -1.03, "rev-vdW-DF2": -0.77, "RPBE": 0.33, "ωB97M-V": -1.2}, "agreement": "The slab's 4 methods with dispersion agree on the sign, and span 0.43 eV, or 40% of r²SCAN+rVV10's value. RPBE, without dispersion, has the opposite sign to r²SCAN+rVV10.", "zero_point_term_to_add_eV": {"r²SCAN+rVV10": 0.05}}, {"quantity": "reaction energy", "definition": "The energy of the products apart less that of the reactants apart. It's negative where the step releases energy. The surface after was relaxed from this path's end, and may not be in its lowest form.", "eV": {"r²SCAN+rVV10": 0.2, "HSE06-D3(BJ)": 0.16, "rev-vdW-DF2": 0.29, "RPBE": 0.4, "ωB97M-V": 0.11}, "agreement": "The slab's 4 methods with dispersion agree on the sign, and span 0.18 eV, or 90% of r²SCAN+rVV10's value. RPBE, without dispersion, has the same sign as r²SCAN+rVV10.", "zero_point_term_to_add_eV": {"r²SCAN+rVV10": 0.01}}, {"quantity": "reaction energy before anything leaves", "definition": "The energy of the path's end less that of the reactants apart.", "eV": {"r²SCAN+rVV10": -0.25, "HSE06-D3(BJ)": -0.13, "rev-vdW-DF2": 0.01, "RPBE": 1.02, "ωB97M-V": -0.28}, "agreement": "The slab's 4 methods with dispersion lie on both sides of zero, and span 0.29 eV, or 116% of r²SCAN+rVV10's value. RPBE, without dispersion, has the opposite sign to r²SCAN+rVV10.", "zero_point_term_to_add_eV": {"r²SCAN+rVV10": 0.04}}, {"quantity": "desorption energy of what leaves", "definition": "The energy of the products apart less that of the path's end. It includes the surface's relaxation afterwards, and no barrier to it was searched for.", "eV": {"r²SCAN+rVV10": 0.45, "HSE06-D3(BJ)": 0.29, "rev-vdW-DF2": 0.28, "RPBE": -0.61, "ωB97M-V": 0.4}, "agreement": "The slab's 4 methods with dispersion agree on the sign, and span 0.17 eV, or 38% of r²SCAN+rVV10's value. RPBE, without dispersion, has the opposite sign to r²SCAN+rVV10.", "zero_point_term_to_add_eV": {"r²SCAN+rVV10": -0.03}}], "rate_constants": {"about": "log₁₀ of rates in s⁻¹ over one saddle at one site, by harmonic transition-state theory. Each takes its method's energies, and r²SCAN+rVV10's quantum vibrations of the atoms that the zero-point terms cover, with those under 50 cm⁻¹ raised to that. The spread is that of the methods with dispersion. It isn't the whole error, since tunnelling, other paths, anharmonic motion and the other atoms' entropy are left out. None is given where a barrier is too low for the theory, or from a molecule that the method binds by under 3kT. They haven't been checked against measurements, and aren't rates of growth or etching.", "tables": [{"of": "From the gas over the saddle. It's for a free site and an ideal gas at 1 Torr, and holds while adsorbed molecules mostly desorb again. None is given where they would mostly fill the site.", "rates": [{"celsius": 150, "log10_per_second": {"r²SCAN+rVV10": -2.1, "HSE06-D3(BJ)": -4.5, "rev-vdW-DF2": -3.4, "RPBE": -13.9, "ωB97M-V": null}}, {"celsius": 250, "log10_per_second": {"r²SCAN+rVV10": -1.7, "HSE06-D3(BJ)": -3.6, "rev-vdW-DF2": -2.7, "RPBE": -11.2, "ωB97M-V": -2.4}, "spread_in_decades": 1.9}, {"celsius": 350, "log10_per_second": {"r²SCAN+rVV10": -1.3, "HSE06-D3(BJ)": -2.9, "rev-vdW-DF2": -2.2, "RPBE": -9.3, "ωB97M-V": -2.0}, "spread_in_decades": 1.6}]}, {"of": "From the adsorbed complex over the saddle. The molecule can desorb instead, so this doesn't rank gases by how readily they react.", "rates": [{"celsius": 150, "log10_per_second": {"r²SCAN+rVV10": -1.4, "HSE06-D3(BJ)": -3.1, "rev-vdW-DF2": 1.1, "RPBE": null, "ωB97M-V": -3.7}, "spread_in_decades": 4.8}, {"celsius": 250, "log10_per_second": {"r²SCAN+rVV10": 1.4, "HSE06-D3(BJ)": 0.0, "rev-vdW-DF2": 3.3, "RPBE": null, "ωB97M-V": -0.6}, "spread_in_decades": 3.9}, {"celsius": 350, "log10_per_second": {"r²SCAN+rVV10": 3.2, "HSE06-D3(BJ)": 2.0, "rev-vdW-DF2": 4.9, "RPBE": null, "ωB97M-V": 1.6}, "spread_in_decades": 3.3}]}, {"of": "Backwards from the path's end over the saddle. The molecule can desorb instead, so this doesn't rank gases by how readily they react.", "rates": [{"celsius": 150, "log10_per_second": {"r²SCAN+rVV10": 8.4, "HSE06-D3(BJ)": 7.4, "rev-vdW-DF2": 10.1, "RPBE": null, "ωB97M-V": 7.0}, "spread_in_decades": 3.1}, {"celsius": 250, "log10_per_second": {"r²SCAN+rVV10": 9.2, "HSE06-D3(BJ)": 8.4, "rev-vdW-DF2": 10.6, "RPBE": null, "ωB97M-V": 8.1}, "spread_in_decades": 2.5}, {"celsius": 350, "log10_per_second": {"r²SCAN+rVV10": 9.8, "HSE06-D3(BJ)": 9.1, "rev-vdW-DF2": 11.0, "RPBE": null, "ωB97M-V": 8.8}, "spread_in_decades": 2.2}]}]}, "notes": ["The first search's path had its top at +0.10 eV from the reactants apart in r²SCAN+rVV10, and a saddle at which none of the step's bonds was clearly changing. So the search was repeated from another seed. This record gives the second path. The first's reaction energy is +0.20 eV."], "states": {"about": "All of these are r²SCAN+rVV10's, unless a key names another method. An atom's number is its place in the cell, and a bonded neighbour is any atom within about 1.3 times the sum of the covalent radii, which at a saddle can be a mere contact. Energies count from the surface before the step, with any arriving gas far away. An imaginary wavenumber is from DFT's curvature along a direction that the optimiser's model gave, so its size is a lower limit. Stiff vibrations are the harmonic ones above 1300 cm⁻¹, of the atoms around the reacting bonds alone. A slab's gap and edges are those of the whole thin slab at its k-points, surface states and underside included, so they aren't the material's own. Where a molecule has no bound empty level, its LUMO is a state of its box. The dipole is the whole cell's, and is positive where its positive end is on top.", "in_order": [{"state": "the surface before the step", "is": "a minimum", "lengths_Å": {"F143–Zr25": 1.88}, "bonded_neighbours_Å": {"Zr25": "F143 1.88, F133 2.02, F110 2.03, F119 2.04, F124 2.05, F116 2.12", "F143": "Zr25 1.88"}, "bader_charges_e": {"Zr25": 2.88, "F143": -0.65}, "gap_eV": {"r²SCAN+rVV10": 5.56, "HSE06-D3(BJ)": 7.06}, "band_edges_from_the_vacuum_eV": {"r²SCAN+rVV10": {"highest_filled": -10.82, "lowest_empty": -5.26}, "HSE06-D3(BJ)": {"highest_filled": -11.98, "lowest_empty": -4.92}}, "dipole_e_Å": 0.01}, {"state": "the arriving gas", "is": "a molecule of SOCl₂", "lengths_Å": {"S161–Cl163": 2.09}, "bonded_neighbours_Å": {"S161": "O162 1.44, Cl163 2.09, Cl164 2.09", "Cl163": "S161 2.09"}, "bader_charges_e": {"S161": 1.76, "Cl163": -0.27}, "homo_lumo_gap_eV": {"r²SCAN+rVV10": 4.44, "HSE06-D3(BJ)": 5.38}}, {"state": "the adsorbed complex", "is": "a minimum off the path, the lowest that was found with the gas whole, which may lie at another site", "energy_eV": -1.08, "lengths_Å": {"S161–Cl163": 2.04, "O162–Zr25": 2.29, "S161–Zr25": 3.39}, "bonded_neighbours_Å": {"Zr25": "F143 1.89, F133 2.07, F119 2.07, F110 2.08, F116 2.08, F124 2.09, O162 2.29", "S161": "O162 1.49, Cl164 2.02, Cl163 2.04", "O162": "S161 1.49, Zr25 2.29", "Cl163": "S161 2.04"}, "bader_charges_e": {"Zr25": 2.89, "S161": 1.72, "O162": -1.31, "Cl163": -0.17, "sum over the atoms from the gas": 0.09}, "gap_eV": {"r²SCAN+rVV10": 4.11, "HSE06-D3(BJ)": 5.11}, "dipole_e_Å": 0.54, "other_bonds_since_the_reactants": "Zr25–O162 formed"}, {"state": "the path's start", "is": "a minimum", "energy_eV": -0.55, "lengths_Å": {"Cl163–Zr25": 2.77, "S161–F143": 2.96, "S161–Cl163": 2.27, "F143–Zr25": 1.9}}, {"state": "the saddle", "is": "a saddle", "energy_eV": 0.12, "lengths_Å": {"Cl163–Zr25": 2.5, "S161–F143": 2.26, "S161–Cl163": 2.81, "F143–Zr25": 2.01}, "angles_deg": {"S161–Cl163–Zr25": 88, "F143–Zr25–Cl163": 80, "Cl163–S161–F143": 69, "Zr25–F143–S161": 119}, "imaginary_wavenumber_per_cm": 69, "stiff_vibrations_per_cm": [1306], "bonded_neighbours_Å": {"Zr25": "F143 2.01, F119 2.05, F110 2.06, F133 2.08, F116 2.12, F124 2.12, Cl163 2.50", "F143": "Zr25 2.01", "S161": "O162 1.42, Cl164 2.03", "Cl163": "Zr25 2.50"}, "bader_charges_e": {"Zr25": 2.85, "F143": -0.68, "S161": 1.94, "Cl163": -0.55}, "gap_eV": {"r²SCAN+rVV10": 1.94, "HSE06-D3(BJ)": 2.79}, "dipole_e_Å": 0.68}, {"state": "the path's end", "is": "a minimum", "energy_eV": -0.25, "lengths_Å": {"Cl163–Zr25": 2.39, "S161–F143": 1.88, "S161–Cl163": 3.06, "F143–Zr25": 2.21}, "stiff_vibrations_per_cm": [1323], "bonded_neighbours_Å": {"Zr25": "F119 2.05, F116 2.05, F133 2.06, F110 2.06, F124 2.12, F143 2.21, Cl163 2.39", "F143": "S161 1.88, Zr25 2.21", "S161": "O162 1.42, F143 1.88, Cl164 2.02", "Cl163": "Zr25 2.39"}, "bader_charges_e": {"Zr25": 2.82, "F143": -0.64, "S161": 2.02, "Cl163": -0.58}, "gap_eV": {"r²SCAN+rVV10": 3.62, "HSE06-D3(BJ)": 4.68}, "dipole_e_Å": 0.41}, {"state": "the surface after the step", "is": "a minimum", "lengths_Å": {"Cl163–Zr25": 2.32}, "bonded_neighbours_Å": {"Zr25": "F133 2.01, F110 2.03, F119 2.04, F124 2.05, F116 2.12, Cl163 2.32", "Cl163": "Zr25 2.32"}, "bader_charges_e": {"Zr25": 2.79, "Cl163": -0.56}, "gap_eV": {"r²SCAN+rVV10": 4.12, "HSE06-D3(BJ)": 5.15}, "band_edges_from_the_vacuum_eV": {"r²SCAN+rVV10": {"highest_filled": -9.34, "lowest_empty": -5.21}, "HSE06-D3(BJ)": {"highest_filled": -10.02, "lowest_empty": -4.87}}, "dipole_e_Å": 0.05}, {"state": "the leaving gas", "is": "a molecule of SOClF", "lengths_Å": {"S161–F143": 1.61}, "stiff_vibrations_per_cm": [1303], "bonded_neighbours_Å": {"F143": "S161 1.61", "S161": "O162 1.43, F143 1.61, Cl164 2.09"}, "bader_charges_e": {"F143": -0.67, "S161": 2.22}, "homo_lumo_gap_eV": {"r²SCAN+rVV10": 5.14, "HSE06-D3(BJ)": 6.18}}]}, "structures": {"about": "Positions in Å of the reacting groups and the atoms that hold them, with the vacuum along +z. The minima and saddles are r²SCAN+rVV10's. The slab is periodic in its plane, so two bonded atoms may be printed a cell apart.", "the path's start": "Zr25 15.16 11.82 17.93; F110 17.08 11.10 18.12; F116 16.02 12.88 16.31; F119 13.27 11.76 17.13; F124 15.27 10.40 16.41; F133 14.46 13.71 18.28; F143 14.56 10.46 19.12; S161 16.62 10.71 21.23; O162 15.51 10.34 22.04; Cl163 16.12 12.74 20.35; Cl164 18.13 11.39 22.43", "the saddle": "Zr25 15.15 11.78 17.95; F110 17.10 11.13 18.08; F116 16.03 12.91 16.39; F119 13.25 11.82 17.18; F124 15.29 10.50 16.26; F133 14.55 13.74 18.28; F143 14.46 9.99 18.57; S161 15.01 9.26 20.63; O162 13.71 9.42 21.19; Cl163 15.51 12.01 20.41; Cl164 15.71 7.48 21.31", "the path's end": "Zr25 15.17 11.87 17.94; F110 17.08 11.10 18.10; F116 16.03 12.88 16.37; F119 13.24 11.58 17.34; F124 15.26 10.41 16.40; F133 14.28 13.72 18.02; F143 14.60 9.98 18.92; S161 15.01 9.51 20.69; O162 13.87 9.96 21.42; Cl163 15.63 12.47 20.21; Cl164 14.81 7.53 20.36"}, "notes_on_the_results": {"doubts": ["The path's start lies 0.53 eV above the adsorbed complex. No path up to it was converged, so a higher saddle may lie there.", "DFT also converged a saddle 0.43 eV lower, on a proposed path that the kept run didn't follow. That may belong to only a part of the step or lead to a poorer product, or the barrier may be that much lower."]}, "run_times": ["search for a molecule's low forms with the learned potential OrbMol-v2, 2 runs (4 atoms): 10 to 12 s each on 8 vCPUs (AMD EPYC).", "search for the step's paths with the learned potential PET-MAD and D3(BJ), 2 runs (164 atoms): 10,187 to 10,779 s each on 16 vCPUs (Intel Xeon).", "r²SCAN+rVV10 relaxation, with the learned potential PET-MAD choosing the steps, 13 runs (160 to 164 atoms): 44 to 866 s each on 16 vCPUs (AMD EPYC, Intel Xeon).", "r²SCAN+rVV10 single point, with a search for lower electronic states, 19 runs (160 to 164 atoms): 111 to 1,098 s each on 16 vCPUs (AMD EPYC, AMD EPYC 9755, Intel Xeon, Intel Xeon 6975P-C).", "r²SCAN+rVV10 relaxation of a molecule in the DFT code, with the learned potential PET-MAD choosing the steps, 4 runs (4 atoms): 16 to 31 s each on 8 vCPUs (AMD EPYC).", "r²SCAN+rVV10 single point of a molecule in the DFT code, with a search for lower electronic states, 6 runs (4 atoms): 19 to 64 s each on 8 vCPUs (AMD EPYC).", "r²SCAN+rVV10 search for saddles and their ends in the DFT code, with the learned potential PET-MAD choosing the steps, 2 runs (164 atoms): 2,161 to 7,354 s each on 16 vCPUs (AMD EPYC).", "rev-vdW-DF2 single point of a molecule in the DFT code, with a search for lower electronic states, 5 runs (4 atoms): 14 to 41 s each on 8 vCPUs (AMD EPYC, AMD EPYC 9755).", "RPBE single point of a molecule in the DFT code, with a search for lower electronic states, 5 runs (4 atoms): 9 to 23 s each on 8 vCPUs (AMD EPYC).", "HSE06-D3(BJ) single point of a molecule in the DFT code, with a search for lower electronic states, 5 runs (4 atoms): 22 to 52 s each on 8 vCPUs (AMD EPYC).", "ωB97M-V single point of a molecule in the DFT code, with a search for lower electronic states, 5 runs (4 atoms): 43 to 164 s each on 8 vCPUs (AMD EPYC).", "rev-vdW-DF2 single point, with a search for lower electronic states, 3 runs (160 atoms): 52 to 59 s each on 16 vCPUs (AMD EPYC).", "RPBE single point, with a search for lower electronic states, 3 runs (160 atoms): 42 to 49 s each on 16 vCPUs (AMD EPYC).", "HSE06-D3(BJ) single point, with a search for lower electronic states, 3 runs (160 atoms): 20 to 23 s each on one H200.", "ωB97M-V single point, with a search for lower electronic states, 3 runs (160 atoms): 55 to 68 s each on one H200.", "rev-vdW-DF2 single points on 4 structures in the DFT code, with a search for lower electronic states, 2 runs (164 atoms): 373 to 609 s each on 16 vCPUs (Intel Xeon).", "RPBE single points on 4 structures in the DFT code, with a search for lower electronic states, 2 runs (164 atoms): 194 to 475 s each on 16 vCPUs (AMD EPYC, Intel Xeon).", "HSE06-D3(BJ) single points on 4 structures in the DFT code, with a search for lower electronic states, 2 runs (164 atoms): 87 to 122 s each on one H100.", "ωB97M-V single points on 4 structures in the DFT code, with a search for lower electronic states, 2 runs (164 atoms): 245 to 252 s each on one H100.", "r²SCAN+rVV10 force constants by finite differences in the DFT code, 8 runs (160 to 164 atoms): 465 to 2,921 s each on 16 vCPUs (AMD EPYC, Intel Xeon).", "r²SCAN+rVV10 force constants by finite differences in the DFT code, 3 runs (4 atoms): 74 to 127 s each on 8 vCPUs (AMD EPYC).", "search for bound states with the learned potential PET-MAD and D3(BJ) (164 atoms): 622 s on 16 vCPUs (AMD EPYC).", "search for low forms with the learned potential PET-MAD and D3(BJ) (160 atoms): 1,865 s on 16 vCPUs (Intel Xeon).", "r²SCAN+rVV10 relaxation of a molecule in the DFT code, with the learned potential OrbMol-v2 choosing the steps, 2 runs (4 atoms): 31 to 32 s each on 16 vCPUs (AMD EPYC)."]}